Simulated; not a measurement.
{"material": "amorphous SiO₂/largely crystalline HfO₂ with an oxide layer of 75% Al and 25% Ga", "family": "dipole layers between amorphous silica and largely crystalline hafnia", "design": {"dopant": "Ga", "codopant": "Al", "share": 75}, "added_cations_1e14_per_cm2": {"Al": 5.44, "Ga": 1.81}, "method": "Learned potentials made this structure. NEP89 quenched the two films, and PET-MAD relaxed them, and then, with every mass set to 25 u, melted the middle of the stack at 5000 K, held it at 3200 K for 4.5 ps, cooled it to 1400 K in 9 ps and then to 100 K, and relaxed it. r²SCAN at 500 eV (PAW, Γ point, dipole correction) then relaxed it for up to 12 steps, towards 0.12 eV/Å. Atoms tagged 0 stayed where the potentials put them, and those tagged 2 moved as one body. The undoped stacks' and crystalline oxides' values were calculated beforehand in the DFT code, with the same PAW files. A threshold shift is the vacuum step of a blank, which is the same stack with a layer of HfO₂, less this stack's.", "check_against_measurements": "This method missed its check: for six elements, differences between mean shifts were 0.32 V off, where 0.25 was allowed and predicting no change gives 0.44. That supports a large change's direction, and not its size. The other quantities are unchecked. Measured with Al alone, in other stacks: +40 mV for each 10¹⁴/cm² (Suarez-Segovia et al., IEEE Electron Device Letters), and +0.12 V for 0.56 nm of its oxide (Zheng et al., IEEE Transactions on Electron Devices, 2022). No measured shift was compared for Ga.", "limits": "There is no silicon channel, gate metal or fixed charge, and the layer was put at the interface by hand. The potentials have no explicit long-range electrostatics. PET-MAD's energies favour large dipoles more than r²SCAN's do, so it probably exaggerates differences between layers. The slab's free faces can set its gap. The melt's height is fixed by an assumed volume for each oxide, which the added thickness mostly repeats.", "note": "This is one small glass. Its step scatters from glass to glass by 0.6 to 1.2 V, depending on the layer, so only the mean of many is a prediction. A state's shares are as the DFT code divides it among the atoms, and another division would give other shares.", "zero_of_the_shifts": "The blank only adds HfO₂ to HfO₂, which should shift nothing, yet its vacuum step lies 0.26 ± 0.05 V from that of the stack with no layer, for an unknown cause. So the zero of these shifts is unsure by about that much, and those from the blank were mostly more negative than the measured ones.", "threshold_shift_of_all_cells_V": {"mean": 0.193, "standard_error": 0.076, "cells": 128, "mean_from_the_stack_with_no_layer": 0.458}, "r2SCAN": {"vacuum_step_hafnia_less_silica_eV": -1.574, "slab_gap_eV": 3.88, "highest_filled_state_shares": {"O": 0.95, "Si": 0.0, "Hf": 0.05, "Al": 0.0, "Ga": 0.0}, "lowest_empty_state_shares": {"O": 0.54, "Si": 0.03, "Hf": 0.09, "Al": 0.07, "Ga": 0.27}, "threshold_shift_V": 0.297, "largest_force_left_eV_per_angstrom": 0.067, "dopants": {"Al": {"effective_coordination_number": 3.89, "oxygen_bond_angstrom": 1.76, "share_of_its_oxygens_on_Si": 0.45, "share_of_its_oxygens_on_Hf": 0.5}, "Ga": {"effective_coordination_number": 4.58, "oxygen_bond_angstrom": 1.926, "share_of_its_oxygens_on_Si": 0.2, "share_of_its_oxygens_on_Hf": 0.5}}, "Si_O_Si_bridges": 43, "oxygens_on_one_Si": 10, "O_O_bonds": 0}, "structure_from_the_learned_potentials": {"cell_angstrom": [10.5, 10.5, 29.0], "elements": "O O O O O O Si O Si Si Si O O O O O Si Si Si O O O O O O Si Si Si O O O Si O O O O Si O O O O Si O O O O Si Si O O Si Si O O Si O O O O O Si Si Si Si O O O Si O O O Si O O Hf O O Hf Hf Hf O O O Hf O O O O Hf O O O Hf O O Hf O O O O Hf O Hf O O Hf O O O O O O Hf Hf Hf O Hf Hf O O O Hf Hf O Hf O O O Hf O Hf O O O O O O O O Hf Hf O O Hf O Al O Al O O O O O Ga Al Al O O O Al Ga O Al O", "tags": "01000110010010111010110110011101111010000110111101110000110000011010101022221112112112212212212122211122122221112211111112221112121121212122221111111111111111111111", "positions_angstrom": [[2.609, 7.785, 8.496], [6.471, 4.491, 13.185], [5.663, 5.964, 8.713], [4.306, 8.141, 6.548], [8.296, 1.01, 6.385], [6.386, 7.975, 12.028], [7.013, 0.833, 14.416], [8.242, 5.737, 7.708], [5.286, 4.387, 8.647], [8.951, 4.54, 11.704], [10.488, 8.053, 6.662], [6.395, 3.799, 7.638], [4.461, 9.711, 13.014], [2.153, 3.563, 5.928], [5.236, 3.737, 10.122], [1.31, 9.875, 9.557], [2.591, 4.187, 11.852], [8.825, 5.439, 6.222], [1.302, 8.255, 9.32], [3.838, 4.085, 7.985], [4.358, 1.305, 9.901], [3.862, 5.107, 12.165], [0.274, 1.742, 6.218], [7.95, 3.287, 11.446], [6.965, 10.199, 13.306], [6.728, 1.001, 6.715], [0.624, 3.317, 6.462], [1.276, 7.715, 12.398], [7.789, 7.249, 9.849], [9.828, 0.314, 11.043], [6.477, 1.127, 8.343], [5.55, 0.332, 9.435], [9.428, 4.306, 13.3], [6.171, 10.237, 10.813], [5.67, 2.138, 12.099], [6.797, 8.0, 7.732], [0.721, 3.652, 9.654], [1.538, 8.068, 6.144], [9.853, 0.628, 8.413], [2.889, 5.972, 6.473], [6.051, 10.086, 6.291], [9.831, 9.848, 12.34], [0.877, 2.067, 9.972], [4.785, 4.361, 5.568], [0.15, 6.726, 12.968], [1.97, 4.434, 10.351], [4.57, 2.495, 10.942], [0.244, 0.592, 9.752], [9.567, 6.902, 5.924], [9.98, 4.37, 10.471], [5.91, 9.522, 12.265], [7.834, 7.466, 11.44], [9.976, 4.324, 5.893], [4.895, 9.647, 8.613], [7.15, 6.618, 8.526], [6.222, 2.207, 5.731], [9.456, 0.215, 13.627], [1.355, 7.531, 10.766], [7.487, 4.775, 5.459], [0.604, 3.731, 8.017], [3.409, 4.463, 6.451], [5.507, 8.925, 7.294], [6.265, 3.812, 6.017], [6.87, 3.075, 12.609], [0.824, 9.264, 12.643], [0.049, 7.833, 8.314], [7.542, 2.334, 13.942], [2.859, 7.511, 6.913], [8.24, 5.968, 11.867], [9.984, 9.557, 6.313], [8.883, 8.591, 11.92], [9.77, 0.587, 6.806], [8.881, 3.544, 21.527], [1.888, 8.796, 21.534], [7.131, 10.209, 22.012], [3.631, 1.15, 23.541], [8.923, 1.705, 18.014], [3.763, 0.568, 18.093], [1.848, 3.608, 19.492], [5.383, 2.296, 23.115], [9.773, 2.411, 15.563], [3.689, 7.534, 19.251], [3.637, 8.841, 23.492], [8.768, 4.001, 15.322], [3.668, 4.712, 19.883], [1.884, 6.074, 21.724], [7.134, 6.4, 23.536], [1.992, 10.181, 17.876], [7.133, 4.959, 22.011], [1.884, 3.546, 21.53], [7.001, 7.398, 19.569], [5.386, 3.542, 21.528], [3.632, 10.208, 22.015], [7.244, 5.257, 16.063], [8.883, 8.793, 21.53], [7.306, 5.888, 18.152], [0.135, 6.4, 23.538], [5.382, 0.822, 21.726], [7.134, 1.151, 23.537], [0.055, 4.645, 19.846], [0.184, 5.921, 17.396], [0.996, 7.604, 16.898], [8.882, 2.297, 23.112], [3.634, 3.591, 23.486], [1.882, 4.969, 17.96], [1.885, 7.545, 23.116], [1.884, 0.823, 21.726], [0.133, 1.151, 23.539], [3.635, 6.398, 23.537], [5.331, 4.643, 17.911], [9.151, 6.904, 18.322], [3.478, 2.319, 19.065], [0.133, 10.21, 22.015], [3.634, 4.959, 22.01], [8.713, 8.564, 19.48], [3.36, 1.253, 15.945], [5.356, 3.273, 19.353], [3.738, 5.999, 18.129], [7.249, 4.632, 19.752], [7.03, 2.137, 19.491], [5.061, 6.632, 14.308], [5.384, 7.546, 23.112], [1.883, 2.296, 23.114], [0.132, 8.842, 23.49], [5.315, 8.618, 19.386], [3.996, 10.19, 19.863], [5.438, 9.907, 17.748], [8.883, 0.82, 21.724], [0.012, 0.401, 18.232], [5.382, 8.794, 21.527], [7.174, 0.633, 18.055], [7.125, 9.968, 19.826], [5.384, 6.071, 21.722], [5.479, 2.012, 17.447], [7.131, 8.842, 23.487], [3.431, 6.361, 16.175], [7.133, 3.593, 23.488], [5.676, 6.984, 17.439], [0.13, 3.593, 23.485], [0.133, 4.961, 22.012], [8.884, 7.546, 23.115], [8.884, 6.072, 21.724], [10.383, 9.828, 19.859], [8.963, 3.261, 19.341], [10.391, 5.264, 15.478], [3.489, 7.402, 14.722], [3.059, 9.046, 15.408], [0.396, 5.246, 13.746], [8.728, 9.726, 17.881], [3.194, 2.668, 11.743], [0.239, 10.297, 16.172], [1.606, 4.242, 13.106], [2.575, 7.375, 13.276], [3.944, 10.492, 14.605], [4.892, 5.054, 13.513], [4.722, 2.435, 15.854], [7.815, 0.516, 15.78], [9.005, 4.404, 17.61], [4.712, 4.038, 15.122], [9.593, 0.713, 15.251], [5.44, 5.748, 15.928], [5.464, 1.163, 14.797], [1.586, 9.176, 16.452], [0.516, 2.154, 19.17]]}, "structure_after_r2SCAN": {"cell_angstrom": [10.5, 10.5, 29.0], "elements": "O O O O O O Si O Si Si Si O O O O O Si Si Si O O O O O O Si Si Si O O O Si O O O O Si O O O O Si O O O O Si Si O O Si Si O O Si O O O O O Si Si Si Si O O O Si O O O Si O O Hf O O Hf Hf Hf O O O Hf O O O O Hf O O O Hf O O Hf O O O O Hf O Hf O O Hf O O O O O O Hf Hf Hf O Hf Hf O O O Hf Hf O Hf O O O Hf O Hf O O O O O O O O Hf Hf O O Hf O Al O Al O O O O O Ga Al Al O O O Al Ga O Al O", "tags": "01000110010010111010110110011101111010000110111101110000110000011010101022221112112112212212212122211122122221112211111112221112121121212122221111111111111111111111", "positions_angstrom": [[2.609, 7.785, 8.496], [6.569, 4.435, 13.094], [5.663, 5.964, 8.713], [4.306, 8.141, 6.548], [8.296, 1.01, 6.385], [6.427, 7.909, 11.984], [7.096, 0.764, 14.315], [8.242, 5.737, 7.708], [5.286, 4.387, 8.647], [9.02, 4.506, 11.649], [10.488, 8.053, 6.662], [6.395, 3.799, 7.638], [4.502, 9.666, 12.911], [2.153, 3.563, 5.928], [5.269, 3.706, 10.105], [1.331, 9.867, 9.539], [2.678, 4.176, 11.816], [8.825, 5.439, 6.222], [1.3, 8.25, 9.309], [3.838, 4.085, 7.985], [4.367, 1.264, 9.909], [3.95, 5.102, 12.093], [0.274, 1.742, 6.218], [8.038, 3.242, 11.36], [7.018, 10.104, 13.24], [6.728, 1.001, 6.715], [0.624, 3.317, 6.462], [1.314, 7.7, 12.37], [7.827, 7.239, 9.826], [9.849, 0.29, 11.012], [6.477, 1.127, 8.343], [5.571, 0.316, 9.427], [9.513, 4.251, 13.225], [6.239, 10.19, 10.762], [5.762, 2.076, 12.031], [6.797, 8.0, 7.732], [0.788, 3.626, 9.636], [1.538, 8.068, 6.144], [9.853, 0.628, 8.413], [2.889, 5.972, 6.473], [6.051, 10.086, 6.291], [9.873, 9.812, 12.292], [0.93, 2.042, 9.959], [4.785, 4.361, 5.568], [0.203, 6.734, 13.004], [2.06, 4.384, 10.313], [4.622, 2.46, 10.927], [0.27, 0.583, 9.729], [9.567, 6.902, 5.924], [10.071, 4.378, 10.441], [5.955, 9.457, 12.194], [7.885, 7.426, 11.413], [9.976, 4.324, 5.893], [4.895, 9.647, 8.613], [7.15, 6.618, 8.526], [6.222, 2.207, 5.731], [9.46, 0.175, 13.566], [1.323, 7.505, 10.742], [7.487, 4.775, 5.459], [0.604, 3.731, 8.017], [3.409, 4.463, 6.451], [5.507, 8.925, 7.294], [6.265, 3.812, 6.017], [6.959, 3.018, 12.521], [0.871, 9.253, 12.616], [0.049, 7.833, 8.314], [7.623, 2.274, 13.858], [2.859, 7.511, 6.913], [8.314, 5.933, 11.825], [9.984, 9.557, 6.313], [8.937, 8.547, 11.886], [9.77, 0.587, 6.806], [8.977, 3.339, 21.358], [1.984, 8.59, 21.365], [7.228, 10.004, 21.844], [3.728, 0.944, 23.372], [9.027, 1.544, 17.879], [3.859, 0.413, 17.933], [1.948, 3.429, 19.328], [5.479, 2.091, 22.946], [9.89, 2.338, 15.468], [3.795, 7.358, 19.179], [3.733, 8.635, 23.324], [8.84, 3.902, 15.237], [3.758, 4.532, 19.729], [1.981, 5.868, 21.556], [7.23, 6.195, 23.368], [2.084, 10.037, 17.737], [7.229, 4.754, 21.842], [1.98, 3.34, 21.361], [7.108, 7.229, 19.461], [5.483, 3.337, 21.36], [3.729, 10.003, 21.847], [7.32, 5.179, 15.946], [8.979, 8.588, 21.362], [7.398, 5.753, 18.039], [0.231, 6.194, 23.37], [5.478, 0.616, 21.558], [7.23, 0.945, 23.368], [0.151, 4.49, 19.67], [0.28, 5.777, 17.309], [1.091, 7.464, 16.808], [8.979, 2.092, 22.943], [3.731, 3.386, 23.318], [1.989, 4.807, 17.81], [1.982, 7.339, 22.948], [1.98, 0.618, 21.557], [0.229, 0.946, 23.37], [3.732, 6.193, 23.368], [5.416, 4.537, 17.767], [9.238, 6.756, 18.193], [3.565, 2.156, 18.903], [0.23, 10.005, 21.846], [3.73, 4.754, 21.842], [8.804, 8.414, 19.318], [3.415, 1.188, 15.811], [5.451, 3.126, 19.178], [3.806, 5.86, 18.02], [7.333, 4.456, 19.604], [7.116, 1.974, 19.332], [5.155, 6.578, 14.221], [5.48, 7.34, 22.944], [1.98, 2.091, 22.946], [0.229, 8.636, 23.321], [5.428, 8.444, 19.191], [4.106, 10.021, 19.682], [5.532, 9.774, 17.561], [8.98, 0.615, 21.556], [0.113, 0.237, 18.103], [5.478, 8.588, 21.359], [7.267, 0.482, 17.898], [7.213, 9.794, 19.66], [5.48, 5.866, 21.553], [5.566, 1.911, 17.298], [7.227, 8.637, 23.318], [3.528, 6.28, 16.072], [7.23, 3.388, 23.32], [5.766, 6.904, 17.362], [0.227, 3.387, 23.317], [0.23, 4.755, 21.843], [8.98, 7.34, 22.947], [8.981, 5.867, 21.556], [10.489, 9.638, 19.704], [9.052, 3.092, 19.185], [10.455, 5.171, 15.41], [3.574, 7.323, 14.617], [3.154, 8.957, 15.317], [0.454, 5.215, 13.695], [8.826, 9.574, 17.72], [3.279, 2.653, 11.776], [0.324, 10.17, 16.034], [1.695, 4.253, 13.066], [2.653, 7.354, 13.177], [3.993, 10.433, 14.498], [4.996, 5.004, 13.423], [4.788, 2.361, 15.718], [7.89, 0.458, 15.688], [9.064, 4.255, 17.477], [4.795, 3.971, 15.0], [9.678, 0.648, 15.181], [5.523, 5.688, 15.838], [5.546, 1.083, 14.695], [1.659, 9.034, 16.322], [0.607, 1.986, 19.037]]}, "run_times": ["melt and quench of 2 cells with the learned potential PET-MAD, 64 runs (164 atoms): 2,020 to 6,448 s each on 4 vCPUs (AMD EPYC, Intel Xeon).", "r²SCAN relaxation, 128 runs (164 atoms): 102 to 666 s each on 16 vCPUs (AMD EPYC, Intel Xeon).", "HSE06 single point, 4 runs (164 atoms): 408 to 1,128 s each on 16 vCPUs (AMD EPYC, Intel Xeon)."]}